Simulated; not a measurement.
{"formula": "Ca3MoO6", "space_group": "R-3", "property": "band gap under pressure", "method": {"name": "r²SCAN, from cells of slightly less and more volume with the shape and atoms relaxed, at 0 K", "program": "dft", "known_error": "In our tests of r²SCAN on nine mostly stiff crystals without moments, the gap's dE/d ln V was on average 1.0 eV from the measured one and its dE/dP 7 meV per GPa, though a soft crystal's error per GPa can be many times that."}, "notes": ["The remaining notes are on the crystal's structure and ground state.", "The gap in r²SCAN is typically 20 to 30% too narrow, by our tests."], "structure": {"cell": {"a": 9.346, "c": 10.937}, "sites": [["Ca", "18f", 0.0423, 0.27, 0.2047], ["Mo", "3a", 0, 0, 0], ["Mo", "3b", 0, 0, 0.5], ["O", "18f", 0.0264, 0.1775, 0.8961], ["O", "18f", 0.0269, 0.185, 0.4037]], "relaxed_in": "r²SCAN", "starting_structure": "a calculated one from the Alexandria database"}, "values": {"gap_slope_with_pressure_meV_per_GPa": 15.6, "gap_slope_with_log_volume_eV": -1.83, "least_direct_gap_slope_with_log_volume_eV": -1.83, "hydrostatic_bulk_modulus_GPa": 117}, "ground_state": {"method": "r²SCAN", "program": "dft", "energy_above_hull_meV_per_atom": 0, "band_gap_eV": 2.99, "magnetic_order": "none"}, "notes_on_the_results": {"notes": ["With 2% less and more volume (steps of 0.02 in ln V), and the shape and atoms relaxed, the pressure changes by +2.45 and −2.24 GPa, which is a bulk modulus of 117 GPa. Each 1% of volume changes a by 0.30% and c by 0.41%.", "The r²SCAN gap changes by +37 meV when squeezed and by −36 meV when stretched, so dE/d ln V is −1.83 eV and dE/dP is 15.6 meV per GPa.", "The gap stays direct, so the least direct gap has nearly the same slope."]}, "run_times": {"this_property": ["r²SCAN relaxation in a fixed cell, 5 runs (20 atoms, 128 k-points): from 14 s (2 steps) to 29 s (5 steps) on 16 vCPUs, summing to 1.8 min.", "r²SCAN single point with band energies, 3 runs (20 atoms, bands at 39 k-points): from 5 s (54 k-points) to 7 s (32 k-points) on 16 vCPUs (AMD EPYC), summing to 18 s.", "Together these used 33 vCPU-minutes."]}}